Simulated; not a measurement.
{"film": "amorphous InGaZnO₄ (cooled at 3 K/ps)", "defect": "one H in an oxygen vacancy", "method": "Plane-wave PAW DFT in VASP 6.6.1, with the potentials In_d, Ga_d_GW, Zn, O and H, at 450 eV, in a periodic amorphous cell of about 72 metal atoms, made self-consistent at the one k-point (¼, ¼, ¼). Each run begins with a rough one in PBEsol, which in a charged cell gives a BRMIX warning, as it starts from neutral atoms. Every run is a single point at a structure that r²SCAN relaxed in our DFT code, in a cell that a learned potential had quenched. A defect's structure is a minimum from a search about one site. It needn't be the lowest there, nor its charge the stable one. The cell has one defect for about 100 O, and a uniform background cancels any charge. Its O are matched to the perfect film's by the least movement, which also names any vacant site, and a distance from the defect is from the nearest of that site and its H. r²SCAN and LAK are meta-GGAs, and HSE06 is a screened hybrid. A hyperfine coupling, as ESR or ENDOR sees it, is between the cell's one unpaired electron and a nucleus, with the atoms at rest, scalar relativity and no spin–orbit coupling. It has an isotropic (Fermi contact) part and a dipolar one, and its principal values include both. The core's polarisation is included for O, and left out for the metals. The nuclear g-factors are 5.586 for ¹H, −0.758 for ¹⁷O, 1.231 for ¹¹⁵In, 1.344 for ⁶⁹Ga and 0.350 for ⁶⁷Zn, from PySCF's table. An atom's spin is that within its own sphere, so the atoms' spins add up to less than one, and H's small sphere holds only about 37% of a neutral H atom's. The spread is the share of the atoms over which the spin lies, by the participation ratio of their spins' sizes. The pattern's standard deviation is that in field of all the ESR lines together, resolved splittings included, from the couplings of all the cell's In, Ga and H, taken as those isotopes, over all directions, at a g of 2 and in a much greater field. It isn't one line's width, and where one nucleus gives most of it, ESR may see separate lines. In, Ga and Zn count as bonded to O within 2.65, 2.35 and 2.5 Å, and to H within 2.45, 2.2 and 2.25, and H to O within 1.3.", "film's_making": "The film is modelled by 8 cubic, periodic and stoichiometric cells of 168 atoms, with no surface and no hydrogen of their own. A learned potential cooled each from a melt, at 3 K/ps from 1,900 to 700 K, at no pressure. r²SCAN relaxed the cells to zero pressure, though a cube keeps a shear stress of about 1 GPa, and aged them: it put a vacancy (neutral, and +2) or a proton at each O, or a hydride beside each metal atom, relaxed, undid that and relaxed again, and kept any form that was over 0.04 eV lower with no O–O or metal–metal bond. A wider search can still find lower ones. A sputtered or ALD film isn't made so, and its structure may differ.", "known_errors": "Such a form is almost never the stable one, and many sites have none. Of about 2,100, 99% lay over the mean of the two neighbouring charges in HSE06, and a neutral H atom by 1.7 to 3.2 eV. In eight small radicals in r²SCAN, each element's largest principal values were on average within 3% of those of PySCF with all electrons. In another, whose spin lies in a p orbital of O, r²SCAN's isotropic part there was 50% too large, and HSE06's 4%. At a Zn with spin in its d shell, the core's term that is left out can exceed the isotropic coupling. In six defects' cells in r²SCAN, four k-points moved the largest isotropic coupling by at most 3%, though in three the gap closed, so a larger cell, which wasn't tried, might not hold the electron so. LAK's and HSE06's values are at r²SCAN's structure, and would differ at their own. No second code has repeated a film.", "lab_check": "Against the largest principal values at ten nuclei, of interstitial Zn in ZnSe, H in CaF₂, muonium in MgO and the radicals ZnH, GaO and InO, HSE06's median miss was 5%, with eight within 30%, which passes our bars of 15% and three quarters. r²SCAN's was 5%, and LAK's 6%. But the only Ga and In among them, in GaO and InO, were 46 and 68% too small in HSE06, 30 and 44% in r²SCAN, and 10 and 12% in LAK. We found no measured coupling of a vacancy, or in a film.", "series": "Hyperfine couplings: single H atoms in oxygen vacancies in amorphous InGaZnO₄ (cooled at 3 K/ps)", "cell": {"name": "cell 1, site 100", "atoms_with_no_defect": "In24 Ga24 Zn24 O96", "side_Å": 12.86, "film's_density_g/cm³": 5.88}, "charge": "0", "hydrogen_is": "H on metal", "metals_about_the_vacant_site_in_the_perfect_film": "Ga3", "atoms_within_4_Å_of_the_defect_or_described_below,_by_their_numbers_in_this_cell,_xyz_in_Å": "the vacant site: 0.13 -0.59 -0.01; H 167: 0.00 0.00 0.00; Ga 24: -1.29 0.97 0.45; Ga 46: 1.11 -2.00 0.30; Ga 45: 0.99 -0.28 -1.63; O 138: -0.61 -2.59 0.12; O 129: 1.97 -1.06 1.59; O 91: 0.18 1.27 -2.24; O 126: 0.40 1.89 1.74; O 131: -2.48 0.17 -0.93; Ga 47: 1.60 0.61 2.25; O 137: -0.09 -1.43 -2.72; O 115: -1.15 2.74 -0.33; O 81: -2.06 0.83 2.08; Zn 68: -1.74 -2.88 1.67; In 12: -1.60 0.16 -3.00; Zn 50: 0.76 3.32 0.45; O 120: 1.87 -3.57 -0.15; O 114: 2.22 2.62 -0.56; In 6: -0.96 -3.32 -1.88; O 136: 2.66 0.03 -2.42; Ga 42: -1.02 3.03 -2.23; Zn 56: -3.61 -1.45 -0.67; O 124: 0.72 0.12 3.85; O 85: -3.39 -1.98 1.16; In 23: 3.80 0.42 -4.47", "electrons": "one more than O²⁻, OH⁻, H⁻ and H₂ need", "energy_over_the_mean_of_the_two_neighbouring_charges'_forms_in_HSE06_in_dft,_which_is_positive_if_this_form_is_never_the_stable_one_eV": 1.47, "spin's_spread": {"r²SCAN": 0.062, "LAK": 0.058, "HSE06": 0.054}, "atom_with_the_most_spin_in_its_sphere": {"r²SCAN": "Ga 45", "LAK": "Ga 45", "HSE06": "Ga 45"}, "nuclei,_which_are_any_H_and_the_atoms_with_the_most_spin_or_contact_density": [{"nucleus": "¹H of atom 167", "neighbours_(and_how_many_O_each_metal_has)": "Ga at 1.68 Å (4 O), Ga at 1.93 Å (3 O); nearest O at 2.58 and 2.60 Å", "spin_in_s,_p_and_d": {"r²SCAN": "0.043 0.004 0.000", "LAK": "0.037 0.004 0.000", "HSE06": "0.040 0.004 0.000"}, "isotropic_coupling_MHz": {"r²SCAN": 168, "LAK": 143, "HSE06": 156}, "principal_values_MHz": {"r²SCAN": [159, 159, 185], "LAK": [133, 134, 161], "HSE06": [146, 147, 175]}}, {"nucleus": "⁶⁹Ga of atom 45", "neighbours": "O at 1.85, 1.88 and 1.92 Å; H at 1.93 Å; nearest metal Ga at 2.59 Å", "from_the_defect_Å": 1.86, "in_the_perfect_film": "O at 1.89, 1.89, 1.90, 1.94 and 2.10 Å; nearest metal Ga at 2.78 Å", "moved_from_there_Å": 0.33, "spin_in_s,_p_and_d": {"r²SCAN": "0.071 0.071 0.013", "LAK": "0.075 0.076 0.012", "HSE06": "0.076 0.075 0.014"}, "isotropic_coupling_MHz": {"r²SCAN": 1384, "LAK": 1438, "HSE06": 1451}, "principal_values_MHz": {"r²SCAN": [1332, 1334, 1487], "LAK": [1379, 1382, 1552], "HSE06": [1396, 1397, 1560]}}, {"nucleus": "⁶⁹Ga of atom 46", "neighbours": "O at 1.80, 1.82 and 1.83 Å; nearest metal Ga at 2.59 Å", "from_the_defect_Å": 1.74, "in_the_perfect_film": "O at 1.80, 1.81, 1.86 and 1.89 Å; nearest metal Ga at 2.78 Å", "moved_from_there_Å": 0.41, "spin_in_s,_p_and_d": {"r²SCAN": "0.030 0.065 0.020", "LAK": "0.031 0.069 0.020", "HSE06": "0.033 0.071 0.021"}, "isotropic_coupling_MHz": {"r²SCAN": 549, "LAK": 547, "HSE06": 589}, "principal_values_MHz": {"r²SCAN": [498, 503, 646], "LAK": [490, 495, 654], "HSE06": [535, 540, 692]}}, {"nucleus": "⁶⁹Ga of atom 24", "neighbours": "O at 1.81, 1.93, 1.99 and 2.32 Å; H at 1.68 Å; nearest metal Zn at 3.10 Å", "from_the_defect_Å": 1.68, "in_the_perfect_film": "O at 1.83, 1.92, 1.99, 1.99 and 2.21 Å; nearest metal Zn at 3.13 Å", "moved_from_there_Å": 0.24, "spin_in_s,_p_and_d": {"r²SCAN": "0.025 0.040 0.009", "LAK": "0.025 0.039 0.008", "HSE06": "0.026 0.042 0.009"}, "isotropic_coupling_MHz": {"r²SCAN": 470, "LAK": 454, "HSE06": 481}, "principal_values_MHz": {"r²SCAN": [441, 442, 526], "LAK": [425, 426, 510], "HSE06": [452, 452, 539]}}, {"nucleus": "¹⁷O of atom 136", "neighbours_(and_how_many_O_each_metal_has)": "Ga at 1.85 Å (4 O), Ga at 1.88 Å (3 O), In at 2.37 Å (6 O), In at 2.62 Å (6 O)", "from_the_defect_Å": 3.55, "in_the_perfect_film": "Ga at 1.85 Å (4 O), Ga at 1.89 Å (5 O), In at 2.37 Å (5 O), In at 2.45 Å (6 O)", "moved_from_there_Å": 0.04, "spin_in_s,_p_and_d": {"r²SCAN": "0.005 0.058 0.000", "LAK": "0.006 0.063 0.000", "HSE06": "0.006 0.057 0.000"}, "isotropic_coupling_MHz": {"r²SCAN": -48.8, "LAK": -50.6, "HSE06": -46.2}, "principal_values_MHz": {"r²SCAN": [-37.0, -37.3, -72.2], "LAK": [-39.0, -39.1, -73.6], "HSE06": [-34.3, -34.8, -69.5]}}, {"nucleus": "¹⁷O of atom 137", "neighbours_(and_how_many_O_each_metal_has)": "Ga at 1.92 Å (3 O), In at 2.22 Å (6 O), In at 2.24 Å (5 O), In at 2.24 Å (5 O)", "from_the_defect_Å": 2.85, "in_the_perfect_film": "Ga at 1.90 Å (5 O), In at 2.13 Å (4 O), In at 2.23 Å (5 O), In at 2.23 Å (6 O)", "moved_from_there_Å": 0.16, "spin_in_s,_p_and_d": {"r²SCAN": "0.004 0.044 0.000", "LAK": "0.004 0.047 0.000", "HSE06": "0.004 0.043 0.000"}, "isotropic_coupling_MHz": {"r²SCAN": -35.4, "LAK": -37.5, "HSE06": -34.8}, "principal_values_MHz": {"r²SCAN": [-26.4, -26.7, -53.2], "LAK": [-28.6, -28.8, -55.2], "HSE06": [-25.7, -26.1, -52.4]}}, {"nucleus": "¹¹⁵In of atom 23", "neighbours": "O at 2.06, 2.14, 2.17, 2.25, 2.27 and 2.37 Å; nearest metal Zn at 2.96 Å", "from_the_defect_Å": 5.86, "in_the_perfect_film": "O at 2.06, 2.14, 2.19, 2.23, 2.27 and 2.45 Å; nearest metal Zn at 2.96 Å", "moved_from_there_Å": 0.09, "spin_in_s,_p_and_d": {"r²SCAN": "0.002 0.002 0.001", "LAK": "0.001 0.002 0.001", "HSE06": "0.001 0.002 0.001"}, "isotropic_coupling_MHz": {"r²SCAN": 49.1, "LAK": 36.8, "HSE06": 37.8}, "principal_values_MHz": {"r²SCAN": [45.8, 46.2, 55.2], "LAK": [33.4, 33.8, 43.1], "HSE06": [34.6, 35.0, 43.8]}}], "ESR_pattern's_standard_deviation_mT": {"whole": {"r²SCAN": 63.0, "LAK": 64.5, "HSE06": 65.9}, "without_the_nucleus_that_adds_most": {"r²SCAN": 30.0, "LAK": 29.2, "HSE06": 31.2}}, "run_times": ["r²SCAN single point with spin, and hyperfine couplings, in VASP (168 atoms): 1,435 s on 16 vCPUs (AMD EPYC).", "LAK single point with spin, and hyperfine couplings, in VASP (168 atoms): 2,940 s on 16 vCPUs (AMD EPYC).", "HSE06 single point with spin, and hyperfine couplings, in VASP (168 atoms): 3,692 s on 32 vCPUs (AMD EPYC)."]}